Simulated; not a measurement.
{"formula": "C18H13BF2N2O3", "space_group": "P-1", "property": "refractive index and optical absorption", "method": {"name": "r²SCAN+rVV10 by independent particles, moved to HSE06's gap, without excitons, local fields, phonons or spin–orbit coupling", "program": "dft", "known_error": "In our tests on three crystals of molecules or rare-gas atoms the refractive index was 6 to 9% too high, partly because their relaxed cells are denser than the measured ones."}, "notes": ["Local fields, which are strong in a molecule or a molecular ion, would lower the index most along its bonds, and can halve the birefringence, though they hardly changed a carbonate's.", "The onsets rest on HSE06's gap, which is too narrow in such crystals, and leave out excitons, which lower a real edge and so take back much of that error, or reverse it. In our two tests, that gap lay 0.3 and 0.4 eV above the measured edge of absorption.", "Coordinates of k are in the reciprocal axes of the conventional cell."], "caution": "The crystal's structure or ground state is in some doubt; see the notes after the results.", "values": {"refractive_index_at_long_wavelengths": 2.1, "electronic_permittivity": 4.41, "refractive_index_at_589_nm": 3.72, "refractive_index_at_589_nm_by_polarisation": {"at 30° from b": 1.67, "at 36° from c": 3.66, "at 49° from a": 5.05}, "birefringence_at_long_wavelengths": 0.806, "birefringence_at_589_nm": 3.38, "abbe_number": null, "onset_of_direct_absorption_at_1_per_μm_eV": 2.11, "onset_above_band_gap_eV": 0.01, "onset_of_direct_absorption_at_10_per_μm_eV": 2.13, "direct_absorption_at_589_nm_per_μm": 0, "efficiency_of_an_ideal_solar_cell_0.5_μm_thick_by_direct_absorption_percent": 19.3}, "structure": {"cell": {"a": 8.258, "b": 8.204, "c": 11.063, "alpha": 100.53, "beta": 92.23, "gamma": 92.91}, "sites": [["C", "2i", 0.0101, 0.077, 0.354], ["C", "2i", 0.0277, 0.9596, 0.2466], ["C", "2i", 0.0914, 0.5014, 0.1969], ["C", "2i", 0.1072, 0.1214, 0.8191], ["C", "2i", 0.1295, 0.2912, 0.5102], ["C", "2i", 0.1446, 0.8958, 0.6024], ["C", "2i", 0.2435, 0.6001, 0.2301], ["C", "2i", 0.2646, 0.0924, 0.7778], ["C", "2i", 0.279, 0.9809, 0.6669], ["C", "2i", 0.3119, 0.136, 0.058], ["C", "2i", 0.3207, 0.6397, 0.348], ["C", "2i", 0.3703, 0.6262, 0.7336], ["C", "2i", 0.3744, 0.1967, 0.1761], ["C", "2i", 0.4077, 0.1754, 0.8472], ["C", "2i", 0.42, 0.1936, 0.9765], ["C", "2i", 0.46, 0.7353, 0.3383], ["C", "2i", 0.467, 0.7532, 0.2135], ["C", "2i", 0.4786, 0.7134, 0.8344], ["H", "2i", 0.0443, 0.3771, 0.4838], ["H", "2i", 0.0478, 0.4786, 0.0996], ["H", "2i", 0.0885, 0.2436, 0.5905], ["H", "2i", 0.0914, 0.2131, 0.9008], ["H", "2i", 0.1483, 0.9339, 0.2158], ["H", "2i", 0.1611, 0.8071, 0.5195], ["H", "2i", 0.2031, 0.0576, 0.0309], ["H", "2i", 0.2489, 0.3547, 0.5299], ["H", "2i", 0.2579, 0.5648, 0.7581], ["H", "2i", 0.282, 0.5952, 0.4287], ["H", "2i", 0.3234, 0.1825, 0.2621], ["H", "2i", 0.3983, 0.9529, 0.6345], ["H", "2i", 0.4491, 0.2181, 0.5896], ["B", "2i", 0.2947, 0.6533, 0.0089], ["O", "2i", 0.0142, 0.4469, 0.2741], ["O", "2i", 0.1466, 0.1576, 0.4089], ["O", "2i", 0.4025, 0.6225, 0.6263], ["N", "2i", 0.3326, 0.6688, 0.1491], ["N", "2i", 0.4513, 0.7168, 0.9552], ["F", "2i", 0.1663, 0.7506, 0.9885], ["F", "2i", 0.2542, 0.4886, 0.9555]], "relaxed_in": "r²SCAN+rVV10", "starting_structure": "a measured one from the Crystallography Open Database"}, "ground_state": {"method": "r²SCAN+rVV10", "program": "dft", "energy_above_hull_meV_per_atom": 272, "magnetic_order": "none"}, "notes_on_the_results": {"notes": ["Every transition is moved up by 0.53 eV, which makes the least direct gap 2.11 eV, as in HSE06. That is also its band gap, to within 0.02 eV.", "The transition across r²SCAN+rVV10's least direct gap, at a point near k = (−0.26, 0.29, 0.03), is weak: its Kane energy 2|p|²/m is 0.41 eV, as a mean over polarisations. The first transition at that point whose mean Kane energy is 1 eV or more lies 3.03 eV higher. But absorption is strong just above that gap, so the transition across the least direct gap doesn't describe the edge.", "The polarisations' onsets lie close together: their spread, from where one reaches 1 per μm to where all do, is 0.07 eV.", "Up to 9 eV, the mean ε₂, smoothed by 0.1 eV, has 8 peaks, of which the lowest in energy and the most prominent are 10 at 2.3 eV, 2.5 at 4.0 eV, 2.3 at 5.4 eV and 2.0 at 6.0 eV.", "The mean index doesn't rise from 656 nm to 486, where it is 2.70 and 2.15, so it has no Abbe number.", "Sunlight (AM1.5G) offers 12.4 mA/cm² above the band gap of 2.10 eV, of which a film 500 nm thick on a mirror, with no reflection at its front, absorbs 11.6. With only the radiative loss of a perfect absorber with that gap, a film's efficiency would be 19.3%.", "The remaining notes are on the crystal's structure and ground state.", "Its volume ends 5% smaller than in the measured structure from which it began. The calculation leaves out thermal and zero-point expansion.", "In our tests on crystals of molecules, so narrow a gap in r²SCAN+rVV10 was typically 25 to 40% narrower than HSE06's, which may itself be too narrow."]}, "run_times": {"this_property": ["HSE06 single point with band energies (78 atoms, 12 k-points, bands at 7 k-points): 67 s on 32 vCPUs (AMD EPYC).", "r²SCAN+rVV10 single point with independent-particle optics (78 atoms, 24 k-points, 12-point k-mesh for the optics, 312 bands, k·p interpolation between the k-points): 36 s on 16 vCPUs (AMD EPYC).", "r²SCAN+rVV10 single point with independent-particle optics (78 atoms, 24 k-points, 1 k-point for the optics, 100 empty bands): 40 s on 16 vCPUs (AMD EPYC).", "Together these used 56 vCPU-minutes."]}}